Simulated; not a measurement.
{"material": "amorphous Ti₀.₇Hf₀.₃O₁.₄₅N₀.₃₆ on InGaSb₂", "family": "amorphous insulators on silicon, germanium and other cubic channels", "design": {"channel": "InGaSb2", "host": "Ti", "guest": "Hf", "share": 0.3, "nitrogen": 0.2}, "what": "one periodic stack of amorphous Ti₀.₇Hf₀.₃O₁.₄₅N₀.₃₆ and InGaSb₂(001), with two interfaces", "formula": "Ga24Hf18In24Ti42N24O96Sb40", "method": "A stack is periodic, with two abrupt interfaces on InGaSb₂(001), and has no native oxide, interlayer, hydrogen or fixed charge. Both of the channel's faces end in Ga and In. The insulator has just enough extra anions to take the electrons of the faces' cut bonds. The channel is an unstrained, ordered cell of eight atoms, and not a random alloy. The insulator was melted and quenched between the faces by the learned potential PET-MAD, with every mass set to 25 u, under restraints that keep the channel whole, its back bonds free of anions, the anions apart and the film unpolarised. Then r²SCAN relaxed it for up to about eight steps at one k-point, with the channel's inner planes held, and lined up the two sides by the potentials at their atoms. The insulator's edges are medians over 6 cells of the glass alone, which PET-MAD quenched and r²SCAN relaxed. They are from PBE0 with 1/ε∞ of exact exchange, in one snapshot of PET-MAD's zero-point and 300 K vibrations. The channel's edges are HSE06's at r²SCAN's lattice, with the valence edge raised as spin–orbit coupling raises r²SCAN's. The code is our DFT code, but for the channel's lattice and spin–orbit shift and the glass's ε∞, which are VASP's.", "check_against_measurements": {"summary": "This method failed its check, against internal photoemission from one group on 12 channels and photoemission from seven groups on silicon. Between channels, a change in the insulator's conduction edge over the channel's valence edge was 0.68 eV off (root mean square), where 0.5 was allowed and predicting no change gives 0.70. A change of insulator was 0.69 eV off for electrons, against 0.64, and 0.87 for holes, against 0.92. Without silica, both were about twice as far off as predicting no change. Against internal photoemission, the conduction edges of insulators other than silica lay 0.5 eV too low on silicon, on average, and 0.5 eV too high on germanium. Barriers for holes were 0.7 eV too high on average, and Al₂O₃'s and HfO₂'s on silicon 0.9 to 2.3 eV too high. Nine of the alloy channels weren't compared, SiGe among them. The channel's gap, which the barrier for electrons subtracts, is unchecked, as are the density, the permittivity and the bonds.", "properties": {}}, "caveats": ["The potential feels no long-range field, and it sets where the ions near the interface end up, and so the interface's dipole. Melting eight pairs again in r²SCAN moved their mean barriers by up to 0.7 eV, and the standard errors leave that out.", "A stack has a gap if r²SCAN gives it over 0.3 eV at its one k-point. The others are averaged in, and the mean is unsound if they are the majority.", "By our own rule, a cell is partly crystallised if its cations' strongest Bragg peak is over half a perfect crystal's. Glassy ones have 0.15 to 0.4 of it, and some lie between.", "The hybrid's gaps of these glasses can miss those of real films by about 2 eV either way. Silica's is 9.9 eV against a measured 8.9 (Afanas'ev and Stesmans, 2000)."], "caution": "Some of these results are doubtful; see the notes after them.", "this_stack": {"electron_barrier_ev": 1.311, "hole_barrier_ev": 2.291, "r2scan_gap_at_one_k_point_ev": 1.031}, "mean_of_all_stacks": {"electron_barrier_ev": 1.281, "hole_barrier_ev": 2.321, "percent_with_a_gap": 100.0}, "partly_crystallised": false, "strongest_bragg_peak_of_the_cations": 0.173, "mean_atom_of_the_channel_faces": {"bonds_to_insulator_anions": 2.125, "bonds_to_insulator_cations": 0.312, "bonds_along_the_face": 0.0, "share_with_under_four_bonds": 0.125}, "largest_force_left_ev_angstrom": 0.126, "quench_ps": 14.1, "structure_from_learned_potential": {"lattice_angstrom": [[12.697, 0.0, 0.0], [0.0, 12.697, 0.0], [0.0, 0.0, 32.675]], "sites_fractional": [["Ga", 0.0466, 0.029, 0.4828], ["In", 0.2618, 0.223, 0.512], ["Ga", 0.0099, 0.4877, 0.4762], ["In", 0.2614, 0.7769, 0.4889], ["Ga", 0.5228, 0.0247, 0.4764], ["In", 0.7259, 0.2095, 0.4777], ["Ga", 0.53, 0.5323, 0.4789], ["In", 0.7427, 0.7563, 0.4848], ["Sb", 0.1425, 0.359, 0.4408], ["Sb", 0.38, 0.1431, 0.4413], ["Sb", 0.119, 0.8743, 0.4358], ["Sb", 0.3788, 0.6324, 0.4357], ["Sb", 0.6193, 0.3741, 0.4371], ["Sb", 0.8997, 0.1285, 0.4361], ["Sb", 0.6153, 0.8759, 0.4314], ["Sb", 0.8848, 0.6296, 0.4385], ["Ga", 0.0113, 0.2601, 0.3893], ["In", 0.2553, 0.005, 0.3902], ["Ga", 0.9976, 0.7512, 0.3885], ["In", 0.2495, 0.4977, 0.3894], ["Ga", 0.4975, 0.2538, 0.3885], ["In", 0.7574, 0.0041, 0.3887], ["Ga", 0.4973, 0.7485, 0.3867], ["In", 0.7542, 0.5039, 0.3891], ["Sb", 0.1164, 0.125, 0.34], ["Sb", 0.3836, 0.375, 0.34], ["Sb", 0.1164, 0.625, 0.34], ["Sb", 0.3836, 0.875, 0.34], ["Sb", 0.6164, 0.125, 0.34], ["Sb", 0.8836, 0.375, 0.34], ["Sb", 0.6164, 0.625, 0.34], ["Sb", 0.8836, 0.875, 0.34], ["Ga", 0.0, 0.0, 0.2914], ["In", 0.25, 0.25, 0.2914], ["Ga", 0.0, 0.5, 0.2914], ["In", 0.25, 0.75, 0.2914], ["Ga", 0.5, 0.0, 0.2914], ["In", 0.75, 0.25, 0.2914], ["Ga", 0.5, 0.5, 0.2914], ["In", 0.75, 0.75, 0.2914], ["Sb", 0.1164, 0.375, 0.2429], ["Sb", 0.3836, 0.125, 0.2429], ["Sb", 0.1164, 0.875, 0.2429], ["Sb", 0.3836, 0.625, 0.2429], ["Sb", 0.6164, 0.375, 0.2429], ["Sb", 0.8836, 0.125, 0.2429], ["Sb", 0.6164, 0.875, 0.2429], ["Sb", 0.8836, 0.625, 0.2429], ["Ga", 0.0, 0.25, 0.1943], ["In", 0.25, 0.0, 0.1943], ["Ga", 0.0, 0.75, 0.1943], ["In", 0.25, 0.5, 0.1943], ["Ga", 0.5, 0.25, 0.1943], ["In", 0.75, 0.0, 0.1943], ["Ga", 0.5, 0.75, 0.1943], ["In", 0.75, 0.5, 0.1943], ["Sb", 0.1164, 0.125, 0.1457], ["Sb", 0.3836, 0.375, 0.1457], ["Sb", 0.1164, 0.625, 0.1457], ["Sb", 0.3836, 0.875, 0.1457], ["Sb", 0.6164, 0.125, 0.1457], ["Sb", 0.8836, 0.375, 0.1457], ["Sb", 0.6164, 0.625, 0.1457], ["Sb", 0.8836, 0.875, 0.1457], ["Ga", 0.0062, 0.995, 0.0957], ["In", 0.2374, 0.2643, 0.0965], ["Ga", 0.9994, 0.4999, 0.096], ["In", 0.247, 0.7548, 0.0953], ["Ga", 0.4959, 0.0033, 0.0991], ["In", 0.7463, 0.2555, 0.0961], ["Ga", 0.4993, 0.5034, 0.0929], ["In", 0.743, 0.7547, 0.0961], ["Sb", 0.097, 0.3692, 0.0433], ["Sb", 0.3679, 0.1229, 0.0545], ["Sb", 0.1278, 0.8884, 0.0437], ["Sb", 0.3769, 0.6375, 0.0416], ["Sb", 0.6202, 0.3761, 0.0435], ["Sb", 0.8759, 0.117, 0.0472], ["Sb", 0.5888, 0.8645, 0.0511], ["Sb", 0.8823, 0.6292, 0.0486], ["Ga", 0.9631, 0.2204, 0.9863], ["In", 0.284, 0.0043, 0.986], ["Ga", 0.0043, 0.7581, 0.0009], ["In", 0.1866, 0.5525, 0.0083], ["Ga", 0.4979, 0.2208, 0.0041], ["In", 0.6894, 0.0305, 0.0151], ["Ga", 0.4496, 0.7868, 0.9832], ["In", 0.807, 0.4591, 0.9996], ["N", 0.4704, 0.5471, 0.94], ["O", 0.1645, 0.1761, 0.608], ["Hf", 0.4562, 0.2455, 0.7849], ["O", 0.666, 0.3317, 0.9233], ["Ti", 0.1834, 0.4718, 0.88], ["Ti", 0.2211, 0.8583, 0.8216], ["O", 0.1777, 0.7519, 0.5493], ["N", 0.5199, 0.8627, 0.7581], ["Hf", 0.6518, 0.9738, 0.5519], ["O", 0.2901, 0.3792, 0.8917], ["Ti", 0.8089, 0.727, 0.6388], ["N", 0.6961, 0.1144, 0.6727], ["O", 0.1768, 0.9554, 0.9384], ["Ti", 0.3561, 0.9707, 0.5529], ["O", 0.0902, 0.4487, 0.9296], ["O", 0.0591, 0.1996, 0.6861], ["O", 0.2302, 0.1544, 0.8894], ["Ti", 0.3434, 0.4543, 0.6793], ["Ti", 0.1054, 0.0707, 0.9054], ["Ti", 0.4541, 0.9576, 0.7926], ["Ti", 0.063, 0.5154, 0.6491], ["Ti", 0.9882, 0.422, 0.8355], ["N", 0.154, 0.7263, 0.8177], ["O", 0.3278, 0.7461, 0.9483], ["O", 0.3502, 0.2473, 0.8321], ["Hf", 0.1995, 0.7963, 0.9106], ["Ti", 0.5936, 0.632, 0.934], ["O", 0.8634, 0.3091, 0.7143], ["Ti", 0.6098, 0.7416, 0.7712], ["O", 0.587, 0.8192, 0.5529], ["O", 0.1384, 0.9633, 0.6679], ["O", 0.3387, 0.1166, 0.5605], ["O", 0.1963, 0.9688, 0.5841], ["N", 0.4666, 0.4111, 0.7924], ["O", 0.7709, 0.8802, 0.5284], ["Ti", 0.8145, 0.6631, 0.7229], ["O", 0.3494, 0.2412, 0.7423], ["Ti", 0.945, 0.4189, 0.7454], ["Ti", 0.2889, 0.7282, 0.5853], ["O", 0.1366, 0.1124, 0.5142], ["O", 0.9236, 0.3899, 0.5005], ["Ti", 0.8949, 0.3109, 0.5436], ["Hf", 0.8329, 0.8987, 0.741], ["Ti", 0.0529, 0.6681, 0.5548], ["O", 0.0528, 0.3853, 0.7086], ["N", 0.3758, 0.8606, 0.5989], ["Hf", 0.7673, 0.4566, 0.9029], ["O", 0.3116, 0.938, 0.7821], ["O", 0.4715, 0.4447, 0.7025], ["Ti", 0.008, 0.9703, 0.8237], ["Ti", 0.6102, 0.0746, 0.7279], ["O", 0.7019, 0.97, 0.7376], ["Ti", 0.5759, 0.103, 0.6349], ["Hf", 0.696, 0.2748, 0.7033], ["N", 0.3159, 0.7728, 0.8649], ["O", 0.9088, 0.9817, 0.7847], ["Hf", 0.7844, 0.492, 0.6286], ["O", 0.6357, 0.1796, 0.5928], ["O", 0.7221, 0.1847, 0.7551], ["O", 0.7578, 0.2629, 0.5367], ["O", 0.2995, 0.9316, 0.5067], ["O", 0.8821, 0.1933, 0.6387], ["O", 0.2165, 0.7636, 0.6357], ["Ti", 0.4652, 0.7709, 0.8481], ["O", 0.814, 0.6238, 0.5995], ["Hf", 0.2137, 0.7046, 0.6962], ["Ti", 0.5463, 0.4731, 0.7491], ["O", 0.8881, 0.3592, 0.7955], ["O", 0.9645, 0.8346, 0.8362], ["O", 0.8886, 0.9811, 0.6873], ["Ti", 0.5164, 0.6938, 0.54], ["O", 0.1634, 0.9154, 0.8652], ["O", 0.7082, 0.3832, 0.8507], ["Hf", 0.0002, 0.8809, 0.6652], ["N", 0.5861, 0.1166, 0.9791], ["O", 0.8865, 0.5429, 0.7376], ["Ti", 0.2732, 0.4457, 0.5923], ["Ti", 0.4577, 0.8816, 0.7064], ["O", 0.6526, 0.0736, 0.5006], ["O", 0.5154, 0.7854, 0.6754], ["O", 0.8401, 0.3846, 0.5863], ["N", 0.2495, 0.4877, 0.8205], ["O", 0.6725, 0.508, 0.9535], ["Hf", 0.3912, 0.1532, 0.6912], ["O", 0.1007, 0.818, 0.7129], ["N", 0.3701, 0.1229, 0.9509], ["O", 0.3197, 0.5908, 0.6789], ["O", 0.9333, 0.4407, 0.6501], ["O", 0.444, 0.315, 0.9615], ["N", 0.7533, 0.7597, 0.7612], ["O", 0.5423, 0.2194, 0.717], ["O", 0.4817, 0.5258, 0.5334], ["Ti", 0.9983, 0.3318, 0.9206], ["Hf", 0.371, 0.2371, 0.9056], ["O", 0.9311, 0.801, 0.6185], ["Ti", 0.3929, 0.4332, 0.8411], ["Ti", 0.8244, 0.0666, 0.6434], ["O", 0.2814, 0.5842, 0.5781], ["O", 0.2512, 0.4175, 0.7249], ["Ti", 0.0197, 0.6993, 0.8421], ["O", 0.9799, 0.2075, 0.5591], ["Hf", 0.0728, 0.0846, 0.5744], ["Ti", 0.4928, 0.0573, 0.9418], ["O", 0.4825, 0.9143, 0.8442], ["O", 0.7801, 0.0047, 0.5922], ["O", 0.4933, 0.9877, 0.5304], ["Hf", 0.7304, 0.3095, 0.7943], ["O", 0.4004, 0.4439, 0.6216], ["O", 0.9766, 0.9941, 0.613], ["Ti", 0.9583, 0.2882, 0.6726], ["O", 0.7557, 0.6088, 0.6742], ["O", 0.2364, 0.6265, 0.7562], ["Ti", 0.5999, 0.2798, 0.8752], ["O", 0.7973, 0.8039, 0.8876], ["O", 0.1464, 0.2515, 0.7759], ["O", 0.5055, 0.0857, 0.7767], ["N", 0.0413, 0.1849, 0.9362], ["O", 0.4099, 0.5722, 0.8566], ["Hf", 0.1776, 0.2229, 0.8336], ["N", 0.8825, 0.772, 0.6967], ["O", 0.3083, 0.8563, 0.7038], ["N", 0.6704, 0.3941, 0.7483], ["N", 0.6395, 0.4433, 0.5911], ["O", 0.1165, 0.9399, 0.7859], ["Hf", 0.185, 0.26, 0.7174], ["N", 0.5006, 0.0204, 0.6921], ["N", 0.491, 0.37, 0.8848], ["O", 0.0748, 0.1031, 0.8441], ["O", 0.5825, 0.7286, 0.9725], ["O", 0.2406, 0.0972, 0.7181], ["O", 0.8988, 0.3818, 0.8799], ["Ti", 0.301, 0.2019, 0.607], ["Ti", 0.5102, 0.5091, 0.5886], ["Ti", 0.7, 0.3104, 0.5898], ["O", 0.6984, 0.5988, 0.8856], ["O", 0.4053, 0.7128, 0.8003], ["N", 0.2248, 0.6066, 0.8987], ["O", 0.0933, 0.6077, 0.6882], ["Ti", 0.1914, 0.4957, 0.767], ["O", 0.5132, 0.1585, 0.8941], ["Hf", 0.5394, 0.8123, 0.6161], ["O", 0.3814, 0.7333, 0.532], ["Ti", 0.2881, 0.645, 0.8234], ["O", 0.5062, 0.719, 0.8984], ["N", 0.2822, 0.3198, 0.5649], ["Ti", 0.5364, 0.4123, 0.9406], ["O", 0.9514, 0.758, 0.5398], ["N", 0.0893, 0.3405, 0.8579], ["O", 0.5703, 0.9753, 0.6072], ["O", 0.988, 0.983, 0.532], ["O", 0.6131, 0.6499, 0.4973], ["O", 0.3205, 0.0568, 0.6435], ["O", 0.0461, 0.5955, 0.6044], ["Ti", 0.7552, 0.7041, 0.8527], ["O", 0.9317, 0.8354, 0.9604], ["N", 0.5162, 0.6552, 0.5959], ["O", 0.1853, 0.441, 0.6374], ["O", 0.9793, 0.9817, 0.8913], ["O", 0.5996, 0.2371, 0.8199], ["O", 0.5831, 0.6129, 0.7509], ["Ti", 0.0258, 0.5917, 0.9263], ["O", 0.2941, 0.2713, 0.6655], ["O", 0.4626, 0.192, 0.6364], ["O", 0.7022, 0.8072, 0.627], ["O", 0.8879, 0.5551, 0.9298], ["Ti", 0.2552, 0.9335, 0.6317], ["Hf", 0.1951, 0.9518, 0.7297], ["Ti", 0.9314, 0.848, 0.906], ["N", 0.0845, 0.6504, 0.9742], ["O", 0.0401, 0.5472, 0.8611], ["Ti", 0.3703, 0.6356, 0.9107], ["O", 0.4362, 0.9257, 0.966], ["O", 0.872, 0.6469, 0.8322], ["N", 0.8999, 0.3473, 0.9635], ["N", 0.0411, 0.7375, 0.8985], ["O", 0.7209, 0.3433, 0.6492], ["Hf", 0.8983, 0.8939, 0.5666], ["O", 0.0498, 0.4743, 0.7828], ["O", 0.066, 0.5703, 0.517], ["O", 0.6181, 0.7369, 0.8277]]}, "structure_after_r2scan": {"lattice_angstrom": [[12.697, 0.0, 0.0], [0.0, 12.697, 0.0], [0.0, 0.0, 32.675]], "sites_fractional": [["Ga", 0.0455, 0.0226, 0.4832], ["In", 0.266, 0.2102, 0.5133], ["Ga", 0.0154, 0.4861, 0.4756], ["In", 0.2679, 0.7683, 0.4899], ["Ga", 0.5266, 0.0165, 0.4788], ["In", 0.7256, 0.2018, 0.4789], ["Ga", 0.5319, 0.5254, 0.4796], ["In", 0.7432, 0.7492, 0.4844], ["Sb", 0.1412, 0.3515, 0.4405], ["Sb", 0.3848, 0.1363, 0.4431], ["Sb", 0.1206, 0.8675, 0.4377], ["Sb", 0.3814, 0.6269, 0.4363], ["Sb", 0.62, 0.3674, 0.438], ["Sb", 0.9011, 0.127, 0.4371], ["Sb", 0.6162, 0.8711, 0.4323], ["Sb", 0.8865, 0.6255, 0.4387], ["Ga", 0.0094, 0.2586, 0.3884], ["In", 0.2535, 0.002, 0.3914], ["Ga", 0.9978, 0.7499, 0.3884], ["In", 0.2472, 0.4945, 0.3898], ["Ga", 0.4962, 0.2523, 0.3886], ["In", 0.757, 0.0029, 0.3893], ["Ga", 0.4963, 0.7466, 0.3867], ["In", 0.7525, 0.5014, 0.3896], ["Sb", 0.1164, 0.125, 0.34], ["Sb", 0.3836, 0.375, 0.34], ["Sb", 0.1164, 0.625, 0.34], ["Sb", 0.3836, 0.875, 0.34], ["Sb", 0.6164, 0.125, 0.34], ["Sb", 0.8836, 0.375, 0.34], ["Sb", 0.6164, 0.625, 0.34], ["Sb", 0.8836, 0.875, 0.34], ["Ga", 0.0, 0.0, 0.2914], ["In", 0.25, 0.25, 0.2914], ["Ga", 0.0, 0.5, 0.2914], ["In", 0.25, 0.75, 0.2914], ["Ga", 0.5, 0.0, 0.2914], ["In", 0.75, 0.25, 0.2914], ["Ga", 0.5, 0.5, 0.2914], ["In", 0.75, 0.75, 0.2914], ["Sb", 0.1164, 0.375, 0.2429], ["Sb", 0.3836, 0.125, 0.2429], ["Sb", 0.1164, 0.875, 0.2429], ["Sb", 0.3836, 0.625, 0.2429], ["Sb", 0.6164, 0.375, 0.2429], ["Sb", 0.8836, 0.125, 0.2429], ["Sb", 0.6164, 0.875, 0.2429], ["Sb", 0.8836, 0.625, 0.2429], ["Ga", 0.0, 0.25, 0.1943], ["In", 0.25, 0.0, 0.1943], ["Ga", 0.0, 0.75, 0.1943], ["In", 0.25, 0.5, 0.1943], ["Ga", 0.5, 0.25, 0.1943], ["In", 0.75, 0.0, 0.1943], ["Ga", 0.5, 0.75, 0.1943], ["In", 0.75, 0.5, 0.1943], ["Sb", 0.1164, 0.125, 0.1457], ["Sb", 0.3836, 0.375, 0.1457], ["Sb", 0.1164, 0.625, 0.1457], ["Sb", 0.3836, 0.875, 0.1457], ["Sb", 0.6164, 0.125, 0.1457], ["Sb", 0.8836, 0.375, 0.1457], ["Sb", 0.6164, 0.625, 0.1457], ["Sb", 0.8836, 0.875, 0.1457], ["Ga", 0.0074, 0.9939, 0.0959], ["In", 0.2372, 0.2641, 0.0962], ["Ga", 0.9999, 0.5002, 0.0957], ["In", 0.2493, 0.7511, 0.0959], ["Ga", 0.4998, 0.9993, 0.0997], ["In", 0.75, 0.2497, 0.0974], ["Ga", 0.5002, 0.5007, 0.0948], ["In", 0.7487, 0.75, 0.0959], ["Sb", 0.0955, 0.3681, 0.0419], ["Sb", 0.3695, 0.1193, 0.0564], ["Sb", 0.1282, 0.8823, 0.0439], ["Sb", 0.3778, 0.6278, 0.0433], ["Sb", 0.6163, 0.3678, 0.0467], ["Sb", 0.8748, 0.1121, 0.0469], ["Sb", 0.5896, 0.8556, 0.0523], ["Sb", 0.8874, 0.6283, 0.046], ["Ga", 0.95, 0.2293, 0.9882], ["In", 0.2795, 0.0006, 0.9906], ["Ga", 0.0128, 0.7533, 0.9972], ["In", 0.1906, 0.5493, 0.0051], ["Ga", 0.5013, 0.211, 0.0065], ["In", 0.6909, 0.0199, 0.0159], ["Ga", 0.4489, 0.7713, 0.9857], ["In", 0.7967, 0.4543, 0.0045], ["N", 0.4749, 0.5309, 0.9425], ["O", 0.1559, 0.1678, 0.6099], ["Hf", 0.4637, 0.2286, 0.7853], ["O", 0.6612, 0.3103, 0.9282], ["Ti", 0.1866, 0.4539, 0.8815], ["Ti", 0.2254, 0.8416, 0.8296], ["O", 0.1852, 0.7459, 0.5516], ["N", 0.5237, 0.8412, 0.7629], ["Hf", 0.6562, 0.9642, 0.5537], ["O", 0.2915, 0.3636, 0.8941], ["Ti", 0.8134, 0.7111, 0.6401], ["N", 0.7001, 0.0977, 0.6742], ["O", 0.1526, 0.9986, 0.9479], ["Ti", 0.3599, 0.9621, 0.5548], ["O", 0.0915, 0.4401, 0.9324], ["O", 0.0624, 0.1831, 0.6917], ["O", 0.2263, 0.1534, 0.8922], ["Ti", 0.3509, 0.4452, 0.6806], ["Ti", 0.0976, 0.0758, 0.9096], ["Ti", 0.4607, 0.9384, 0.7977], ["Ti", 0.0663, 0.5038, 0.6455], ["Ti", 0.9907, 0.411, 0.8362], ["N", 0.16, 0.7107, 0.8206], ["O", 0.3365, 0.7216, 0.9483], ["O", 0.3558, 0.2346, 0.8329], ["Hf", 0.1992, 0.7443, 0.9132], ["Ti", 0.6001, 0.6152, 0.9369], ["O", 0.8682, 0.2964, 0.7156], ["Ti", 0.6195, 0.7224, 0.773], ["O", 0.59, 0.8096, 0.5553], ["O", 0.1447, 0.9447, 0.6713], ["O", 0.3383, 0.1076, 0.5632], ["O", 0.1974, 0.96, 0.5856], ["N", 0.4703, 0.3943, 0.7932], ["O", 0.7733, 0.8674, 0.5302], ["Ti", 0.8171, 0.6504, 0.7241], ["O", 0.3548, 0.2208, 0.7431], ["Ti", 0.9483, 0.4066, 0.7468], ["Ti", 0.2954, 0.7185, 0.5875], ["O", 0.1378, 0.1025, 0.5157], ["O", 0.9396, 0.3996, 0.5097], ["Ti", 0.8964, 0.3047, 0.5452], ["Hf", 0.8379, 0.8874, 0.742], ["Ti", 0.0643, 0.6587, 0.5517], ["O", 0.0592, 0.371, 0.7122], ["N", 0.3786, 0.8513, 0.6009], ["Hf", 0.7696, 0.4301, 0.9091], ["O", 0.3188, 0.9183, 0.789], ["O", 0.4792, 0.4309, 0.7037], ["Ti", 0.0096, 0.9647, 0.8244], ["Ti", 0.6074, 0.0547, 0.7318], ["O", 0.7056, 0.9546, 0.7384], ["Ti", 0.5867, 0.0941, 0.6342], ["Hf", 0.7043, 0.2539, 0.706], ["N", 0.3277, 0.7441, 0.8641], ["O", 0.9128, 0.9746, 0.7846], ["Hf", 0.7871, 0.4762, 0.6331], ["O", 0.6438, 0.1637, 0.5911], ["O", 0.7331, 0.1686, 0.7586], ["O", 0.7561, 0.2675, 0.5358], ["O", 0.3051, 0.9228, 0.5086], ["O", 0.8896, 0.1775, 0.6424], ["O", 0.2228, 0.7517, 0.6386], ["Ti", 0.4704, 0.7439, 0.8476], ["O", 0.8204, 0.6042, 0.6025], ["Hf", 0.213, 0.6882, 0.6988], ["Ti", 0.5537, 0.4568, 0.7506], ["O", 0.8918, 0.3463, 0.7969], ["O", 0.9703, 0.8238, 0.8357], ["O", 0.8947, 0.9667, 0.6884], ["Ti", 0.5222, 0.6848, 0.5414], ["O", 0.1791, 0.8837, 0.8779], ["O", 0.7134, 0.3564, 0.8566], ["Hf", 0.0045, 0.865, 0.6663], ["N", 0.5812, 0.1022, 0.9814], ["O", 0.8898, 0.5307, 0.7387], ["Ti", 0.276, 0.4357, 0.5935], ["Ti", 0.4596, 0.8585, 0.7113], ["O", 0.6581, 0.0642, 0.5026], ["O", 0.5204, 0.7704, 0.6777], ["O", 0.8417, 0.3635, 0.5915], ["N", 0.2526, 0.4665, 0.8224], ["O", 0.6724, 0.4907, 0.958], ["Hf", 0.3958, 0.1339, 0.6921], ["O", 0.1016, 0.8031, 0.717], ["N", 0.3684, 0.1082, 0.9529], ["O", 0.3258, 0.581, 0.682], ["O", 0.9401, 0.4281, 0.6524], ["O", 0.4406, 0.3006, 0.9642], ["N", 0.7596, 0.7501, 0.7622], ["O", 0.5482, 0.1976, 0.722], ["O", 0.489, 0.516, 0.535], ["Ti", 0.995, 0.3286, 0.9213], ["Hf", 0.3716, 0.2212, 0.9082], ["O", 0.9341, 0.7862, 0.6197], ["Ti", 0.3961, 0.4108, 0.8417], ["Ti", 0.8292, 0.0514, 0.6454], ["O", 0.289, 0.5737, 0.5795], ["O", 0.2607, 0.4003, 0.7235], ["Ti", 0.0194, 0.6863, 0.8405], ["O", 0.9752, 0.1944, 0.5591], ["Hf", 0.071, 0.0731, 0.5743], ["Ti", 0.4883, 0.0388, 0.9444], ["O", 0.4908, 0.8888, 0.8477], ["O", 0.7849, 0.9908, 0.5944], ["O", 0.4975, 0.981, 0.533], ["Hf", 0.7351, 0.2905, 0.7976], ["O", 0.4036, 0.4321, 0.623], ["O", 0.9823, 0.978, 0.6138], ["Ti", 0.9664, 0.273, 0.6752], ["O", 0.7562, 0.5949, 0.6762], ["O", 0.2304, 0.5976, 0.758], ["Ti", 0.6005, 0.2588, 0.8783], ["O", 0.8016, 0.7895, 0.888], ["O", 0.1631, 0.2728, 0.7786], ["O", 0.5136, 0.0667, 0.7818], ["N", 0.0261, 0.1896, 0.9381], ["O", 0.4152, 0.5482, 0.8572], ["Hf", 0.1824, 0.2152, 0.8353], ["N", 0.8864, 0.7579, 0.6973], ["O", 0.311, 0.8319, 0.7116], ["N", 0.673, 0.3725, 0.7511], ["N", 0.6428, 0.4343, 0.5942], ["O", 0.1244, 0.9234, 0.7918], ["Hf", 0.1931, 0.2438, 0.7197], ["N", 0.4967, 0.9991, 0.6981], ["N", 0.4925, 0.3509, 0.8871], ["O", 0.0838, 0.0951, 0.8394], ["O", 0.583, 0.7143, 0.9738], ["O", 0.2398, 0.0788, 0.723], ["O", 0.9004, 0.3787, 0.8801], ["Ti", 0.2914, 0.1913, 0.6092], ["Ti", 0.5127, 0.5003, 0.5901], ["Ti", 0.7014, 0.3014, 0.5912], ["O", 0.7063, 0.5766, 0.8901], ["O", 0.4148, 0.6792, 0.799], ["N", 0.2316, 0.5876, 0.8989], ["O", 0.0908, 0.6013, 0.6832], ["Ti", 0.1934, 0.4625, 0.7692], ["O", 0.5124, 0.1387, 0.8968], ["Hf", 0.5434, 0.8025, 0.6187], ["O", 0.3875, 0.7243, 0.534], ["Ti", 0.293, 0.6241, 0.8211], ["O", 0.5163, 0.6943, 0.8981], ["N", 0.2792, 0.3089, 0.5665], ["Ti", 0.5353, 0.3934, 0.943], ["O", 0.9587, 0.747, 0.5403], ["N", 0.088, 0.3279, 0.861], ["O", 0.575, 0.963, 0.6096], ["O", 0.9873, 0.9727, 0.5323], ["O", 0.6164, 0.6416, 0.4982], ["O", 0.3222, 0.046, 0.6447], ["O", 0.0544, 0.572, 0.5979], ["Ti", 0.7599, 0.6813, 0.8564], ["O", 0.942, 0.8314, 0.9572], ["N", 0.5192, 0.6457, 0.598], ["O", 0.1902, 0.428, 0.6391], ["O", 0.9812, 0.9762, 0.8871], ["O", 0.602, 0.2207, 0.8224], ["O", 0.6025, 0.5936, 0.7512], ["Ti", 0.0226, 0.5785, 0.9249], ["O", 0.2942, 0.2506, 0.6662], ["O", 0.4756, 0.1797, 0.6413], ["O", 0.7059, 0.7913, 0.6288], ["O", 0.8897, 0.5498, 0.9326], ["Ti", 0.2558, 0.9223, 0.6325], ["Hf", 0.1991, 0.9316, 0.7347], ["Ti", 0.9363, 0.8386, 0.9027], ["N", 0.1055, 0.6591, 0.9674], ["O", 0.0443, 0.535, 0.8632], ["Ti", 0.384, 0.6139, 0.9101], ["O", 0.4291, 0.9098, 0.9695], ["O", 0.8745, 0.6298, 0.8321], ["N", 0.8816, 0.3493, 0.9619], ["N", 0.0345, 0.7189, 0.8968], ["O", 0.7193, 0.3285, 0.6521], ["Hf", 0.9023, 0.8797, 0.5675], ["O", 0.0502, 0.4657, 0.7849], ["O", 0.0886, 0.5775, 0.5092], ["O", 0.6286, 0.7107, 0.829]]}, "definitions": "The barrier for holes is the channel's valence edge less the insulator's, and that for electrons is the insulator's conduction edge less the channel's. By our own rule, the glass's valence edge passes over one filled level for every 20 anions, which in oxides usually puts it 0.2 to 0.7 eV under the highest, and with nitrogen can put it further. Its conduction edge passes over up to as many empty levels that are spread over fewer than ten atoms.", "notes_on_the_results": {"caveats": ["The channel has next to no gap in this calculation, and any that the real one has would lower the barrier for electrons."]}, "run_times": ["r²SCAN and HSE06 on the channel's crystal in our DFT code (8 atoms): 296 s on 16 vCPUs (Intel Xeon).", "melt, quench and vibrations of the glass with PET-MAD, 6 runs (104 atoms): 1,839 to 2,448 s each on 4 vCPUs (AMD EPYC).", "r²SCAN relaxation of the glass in our DFT code, 6 runs (104 atoms): 290 to 1,022 s each on 16 vCPUs (AMD EPYC, Intel Xeon).", "levels of the glass in our DFT code, once with HSE06 and twice with dielectric-dependent PBE0, 6 runs (104 atoms): 372 to 764 s each on 16 vCPUs (AMD EPYC, Intel Xeon).", "melt and quench of the insulator on the channel with PET-MAD, 10 runs (268 atoms): 1,171 to 1,939 s each on 16 vCPUs (AMD EPYC).", "r²SCAN relaxation of the stack in our DFT code, 10 runs (268 atoms): 574 to 1,452 s each on 16 vCPUs (AMD EPYC, Intel Xeon)."]}